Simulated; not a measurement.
{"formula": "Sr2Zn2Si", "space_group": "C2/m", "property": "Bader charges", "method": {"name": "r²SCAN, with Bader's analysis of the density", "program": "our DFT code", "known_error": "In our tests on over 100 crystals, our DFT code's and VASP's mean charges of an element differed by 0.01 e in the median, and by about 0.3 e at most, in perchlorates, where our DFT code's match a calculation with all the electrons."}, "notes": ["Sites are numbered by element in the order of the structure's list, and are given only where an element's atoms differ by 0.05 e or more.", "A Bader charge is not an oxidation state: in a salt it's usually smaller, and in an alloy it also counts how the atoms share the space.", "Our own script averages the atoms' charges, and gives any maximum of the density on a bond between two like atoms of a non-metal or metalloid to those atoms.", "Electrons between the atoms, as in an electride, count as an atom's unless the density has a maximum there."], "structure": {"cell": {"a": 11.723, "b": 4.306, "c": 11.643, "beta": 114.97}, "sites": [["Sr", "4i", 0.101, 0, 0.3935], ["Sr", "4i", 0.2989, 0, 0.8647], ["Zn", "4i", 0.035, 0, 0.9092], ["Zn", "4i", 0.3936, 0, 0.3817], ["Si", "4i", 0.4312, 0, 0.1815]], "relaxed_in": "r²SCAN", "starting_structure": "a calculated one from the Alexandria database"}, "values": {"mean_charges_e": {"Sr": 1.33, "Zn": -0.68, "Si": -1.29}, "charges_of_unlike_sites_e": {"Sr1": 1.28, "Sr2": 1.37, "Zn1": -0.39, "Zn2": -0.97}, "mean_basin_volumes_Å3": {"Sr": 21.7, "Zn": 28.9, "Si": 32.0}}, "ground_state": {"method": "r²SCAN", "program": "our DFT code", "energy_above_hull_meV_per_atom": 38, "magnetic_order": "none"}, "run_times": {"this_property": ["Our DFT code, r²SCAN single point with Bader charges (10 atoms, 400 k-points): 19 s on 16 vCPUs (AMD EPYC)."]}}